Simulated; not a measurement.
{"material": "amorphous SiO₂/largely crystalline HfO₂ with an oxide layer of 75% Rb and 25% Ga", "family": "dipole layers between amorphous silica and largely crystalline hafnia", "design": {"dopant": "Ga", "codopant": "Rb", "share": 75}, "added_cations_1e14_per_cm2": {"Ga": 1.81, "Rb": 5.44}, "method": "Learned potentials made this structure. NEP89 quenched the two films, and PET-MAD relaxed them, and then, with every mass set to 25 u, melted the middle of the stack at 5000 K, held it at 3200 K for 4.5 ps, cooled it to 1400 K in 9 ps and then to 100 K, and relaxed it. r²SCAN at 500 eV (PAW, Γ point, dipole correction) then relaxed it for up to 12 steps, towards 0.12 eV/Å. Atoms tagged 0 stayed where the potentials put them, and those tagged 2 moved as one body. The undoped stacks' and crystalline oxides' values were calculated beforehand in the DFT code, with the same PAW files. A threshold shift is the vacuum step of a blank, which is the same stack with a layer of HfO₂, less this stack's.", "check_against_measurements": "This method missed its check: for six elements, differences between mean shifts were 0.32 V off, where 0.25 was allowed and predicting no change gives 0.44. That supports a large change's direction, and not its size. The other quantities are unchecked. No measured shift was compared for Ga. No measured shift was compared for Rb.", "limits": "There is no silicon channel, gate metal or fixed charge, and the layer was put at the interface by hand. The potentials have no explicit long-range electrostatics. PET-MAD's energies favour large dipoles more than r²SCAN's do, so it probably exaggerates differences between layers. The slab's free faces can set its gap. The melt's height is fixed by an assumed volume for each oxide, which the added thickness mostly repeats.", "note": "This is one small glass. Its step scatters from glass to glass by 0.6 to 1.2 V, depending on the layer, so only the mean of many is a prediction. A state's shares are as the DFT code divides it among the atoms, and another division would give other shares.", "zero_of_the_shifts": "The blank only adds HfO₂ to HfO₂, which should shift nothing, yet its vacuum step lies 0.26 ± 0.05 V from that of the stack with no layer, for an unknown cause. So the zero of these shifts is unsure by about that much, and those from the blank were mostly more negative than the measured ones.", "threshold_shift_of_all_cells_V": {"mean": -1.394, "standard_error": 0.114, "cells": 125, "mean_from_the_stack_with_no_layer": -1.127}, "r2SCAN": {"vacuum_step_hafnia_less_silica_eV": -2.543, "slab_gap_eV": 2.523, "highest_filled_state_shares": {"Si": 0.05, "O": 0.94, "Hf": 0.0, "Rb": 0.01, "Ga": 0.0}, "lowest_empty_state_shares": {"Si": 0.0, "O": 0.39, "Hf": 0.61, "Rb": 0.0, "Ga": 0.0}, "threshold_shift_V": 0.999, "largest_force_left_eV_per_angstrom": 0.112, "dopants": {"Ga": {"effective_coordination_number": 3.97, "oxygen_bond_angstrom": 1.897, "share_of_its_oxygens_on_Si": 0.0, "share_of_its_oxygens_on_Hf": 0.88}, "Rb": {"effective_coordination_number": 5.97, "oxygen_bond_angstrom": 2.964, "share_of_its_oxygens_on_Si": 0.78, "share_of_its_oxygens_on_Hf": 0.33}}, "Si_O_Si_bridges": 43, "oxygens_on_one_Si": 10, "O_O_bonds": 0}, "structure_from_the_learned_potentials": {"cell_angstrom": [10.5, 10.5, 29.0], "elements": "Si O Si Si Si O O O O Si O O Si O O O O O Si O O Si O O Si Si O Si O Si O O O O Si O O Si O Si O O O Si Si O Si Si Si O Si O O O Si O O O O O O O O Si O O O O O Si O O Hf O Hf O O O O O O Hf O O O Hf Hf O Hf O O Hf Hf Hf O O Hf O Hf O O Hf Hf Hf O Hf O O O Hf O O Hf Hf Hf O O O O O O Hf O O Hf O O O O O O O O O O Hf O O Hf Hf O O O O O O O O Rb Rb Rb Rb O O Rb Ga Ga Rb", "tags": "00001001110001000001110011011001110110111000011011000011100110111100100022121212221221212222211121112112212222112212212112211122222111111211111111111111111111", "positions_angstrom": [[8.664, 9.329, 6.124], [10.185, 8.838, 6.063], [7.684, 6.596, 5.977], [7.259, 2.282, 8.402], [6.775, 10.127, 10.182], [2.057, 10.131, 6.045], [5.978, 1.662, 7.609], [0.439, 7.28, 13.253], [0.62, 1.418, 12.107], [2.843, 2.406, 8.96], [9.453, 3.037, 5.13], [3.985, 9.291, 7.52], [4.941, 5.082, 6.15], [8.76, 1.152, 12.844], [10.035, 4.465, 7.379], [1.264, 8.725, 8.108], [8.048, 9.364, 7.644], [1.68, 3.224, 8.176], [7.469, 8.053, 8.443], [10.127, 3.13, 14.034], [3.248, 7.946, 9.635], [7.898, 8.129, 15.088], [6.226, 5.941, 5.634], [8.746, 0.332, 5.513], [5.283, 4.421, 9.128], [6.663, 5.546, 14.634], [8.416, 2.32, 7.287], [9.915, 2.358, 12.663], [4.238, 3.181, 9.077], [5.539, 1.998, 6.063], [4.389, 0.881, 5.793], [9.392, 6.279, 11.391], [0.802, 7.797, 10.597], [7.363, 1.056, 9.575], [3.386, 0.126, 6.834], [2.42, 2.13, 10.47], [0.477, 4.91, 9.813], [2.026, 5.938, 5.997], [6.956, 10.198, 11.797], [2.063, 0.908, 11.502], [6.822, 3.699, 9.024], [6.88, 1.986, 5.14], [7.811, 8.13, 5.375], [4.512, 8.522, 8.821], [0.859, 4.606, 8.293], [9.402, 3.443, 11.463], [10.269, 4.844, 11.274], [1.22, 8.806, 6.487], [10.271, 7.652, 11.865], [5.216, 5.27, 10.432], [9.922, 4.499, 5.75], [8.8, 5.603, 5.354], [1.813, 5.718, 7.598], [5.887, 7.891, 8.302], [8.337, 10.093, 12.682], [0.776, 4.889, 12.51], [5.521, 7.116, 18.015], [4.932, 5.23, 7.753], [3.539, 5.602, 5.531], [1.844, 10.129, 10.433], [9.205, 7.249, 15.134], [0.9, 5.006, 5.234], [5.24, 9.706, 9.818], [1.747, 8.719, 9.672], [7.661, 8.702, 9.912], [9.369, 9.031, 11.99], [4.967, 3.49, 5.839], [1.839, 7.519, 5.744], [7.958, 9.487, 14.135], [8.409, 1.913, 5.716], [7.998, 6.759, 7.591], [3.024, 1.074, 8.078], [6.158, 5.242, 22.344], [7.269, 3.492, 22.054], [4.752, 10.438, 19.781], [9.99, 10.49, 21.856], [0.249, 5.266, 20.101], [7.6, 1.743, 23.868], [0.499, 3.413, 18.026], [4.791, 1.739, 23.82], [9.99, 3.485, 21.852], [3.493, 10.489, 23.443], [6.193, 10.476, 18.362], [2.021, 10.488, 22.051], [7.271, 10.494, 22.054], [10.077, 5.546, 14.253], [0.906, 1.739, 22.333], [5.555, 5.227, 20.01], [0.908, 8.739, 22.336], [2.349, 8.74, 23.866], [2.348, 1.742, 23.859], [8.745, 3.489, 23.441], [0.907, 5.238, 22.334], [9.934, 3.394, 19.731], [8.094, 6.623, 18.795], [8.647, 1.733, 20.225], [6.158, 8.743, 22.342], [5.421, 4.982, 13.843], [9.926, 7.157, 19.674], [5.821, 3.25, 18.174], [4.742, 10.492, 21.86], [4.463, 7.115, 19.829], [1.568, 5.256, 17.595], [8.745, 10.492, 23.443], [7.602, 5.24, 23.87], [1.938, 1.911, 18.132], [10.043, 1.74, 23.812], [4.792, 5.241, 23.819], [2.02, 6.989, 22.052], [6.155, 1.742, 22.343], [3.119, 5.561, 16.341], [2.992, 6.438, 18.812], [3.494, 6.988, 23.444], [3.491, 3.489, 23.443], [9.968, 0.108, 19.61], [9.988, 6.988, 21.852], [4.791, 8.739, 23.816], [2.456, 1.661, 16.381], [2.348, 5.239, 23.865], [0.522, 5.208, 15.922], [5.914, 1.73, 20.272], [8.747, 6.99, 23.444], [7.601, 8.746, 23.87], [0.711, 1.793, 20.17], [4.509, 3.314, 19.658], [3.419, 8.927, 19.631], [4.74, 6.99, 21.859], [10.043, 5.238, 23.809], [4.74, 3.49, 21.861], [2.02, 3.491, 22.048], [10.043, 8.735, 23.812], [0.662, 7.189, 18.112], [0.678, 8.744, 20.217], [5.934, 8.64, 20.218], [3.543, 1.438, 19.355], [7.153, 8.574, 18.404], [8.098, 5.132, 13.966], [7.27, 6.993, 22.06], [7.37, 1.785, 18.705], [6.813, 5.133, 18.147], [1.054, 10.442, 18.278], [8.737, 8.943, 19.565], [3.038, 8.643, 16.936], [2.896, 3.804, 18.664], [3.094, 0.696, 12.662], [8.879, 0.729, 17.967], [6.601, 7.244, 14.601], [7.567, 8.749, 16.548], [2.674, 3.399, 14.286], [0.004, 0.36, 15.438], [3.209, 6.198, 12.149], [6.702, 6.896, 11.807], [6.75, 5.215, 16.252], [8.244, 3.765, 18.661], [4.157, 10.401, 14.998], [1.882, 8.735, 18.434], [3.83, 7.035, 17.008], [6.419, 3.066, 12.118]]}, "structure_after_r2SCAN": {"cell_angstrom": [10.5, 10.5, 29.0], "elements": "Si O Si Si Si O O O O Si O O Si O O O O O Si O O Si O O Si Si O Si O Si O O O O Si O O Si O Si O O O Si Si O Si Si Si O Si O O O Si O O O O O O O O Si O O O O O Si O O Hf O Hf O O O O O O Hf O O O Hf Hf O Hf O O Hf Hf Hf O O Hf O Hf O O Hf Hf Hf O Hf O O O Hf O O Hf Hf Hf O O O O O O Hf O O Hf O O O O O O O O O O Hf O O Hf Hf O O O O O O O O Rb Rb Rb Rb O O Rb Ga Ga Rb", "tags": "00001001110001000001110011011001110110111000011011000011100110111100100022121212221221212222211121112112212222112212212112211122222111111211111111111111111111", "positions_angstrom": [[8.664, 9.329, 6.124], [10.185, 8.838, 6.063], [7.684, 6.596, 5.977], [7.259, 2.282, 8.402], [6.788, 10.114, 10.181], [2.057, 10.131, 6.045], [5.978, 1.662, 7.609], [0.517, 7.19, 13.242], [0.724, 1.339, 12.21], [2.839, 2.403, 8.958], [9.453, 3.037, 5.13], [3.985, 9.291, 7.52], [4.941, 5.082, 6.15], [8.848, 1.023, 12.866], [10.035, 4.465, 7.379], [1.264, 8.725, 8.108], [8.048, 9.364, 7.644], [1.68, 3.224, 8.176], [7.469, 8.053, 8.443], [10.116, 3.059, 14.044], [3.254, 7.931, 9.633], [7.922, 7.994, 15.069], [6.226, 5.941, 5.634], [8.746, 0.332, 5.513], [5.277, 4.42, 9.125], [6.7, 5.403, 14.612], [8.416, 2.32, 7.287], [9.974, 2.258, 12.678], [4.233, 3.178, 9.098], [5.539, 1.998, 6.063], [4.389, 0.881, 5.793], [9.437, 6.168, 11.442], [0.814, 7.734, 10.581], [7.364, 1.054, 9.584], [3.386, 0.126, 6.834], [2.389, 2.098, 10.46], [0.494, 4.885, 9.819], [2.026, 5.938, 5.997], [6.987, 10.158, 11.8], [2.119, 0.848, 11.481], [6.816, 3.697, 9.023], [6.88, 1.986, 5.14], [7.811, 8.13, 5.375], [4.512, 8.522, 8.821], [0.859, 4.606, 8.293], [9.487, 3.319, 11.448], [10.323, 4.742, 11.282], [1.22, 8.806, 6.487], [10.316, 7.553, 11.869], [5.225, 5.274, 10.429], [9.922, 4.499, 5.75], [8.8, 5.603, 5.354], [1.813, 5.718, 7.598], [5.887, 7.891, 8.302], [8.368, 9.986, 12.671], [0.842, 4.777, 12.51], [5.513, 6.958, 17.975], [4.932, 5.23, 7.753], [3.539, 5.602, 5.531], [1.818, 10.092, 10.419], [9.232, 7.119, 15.098], [0.9, 5.006, 5.234], [5.248, 9.702, 9.828], [1.748, 8.681, 9.665], [7.673, 8.687, 9.915], [9.39, 8.918, 11.985], [4.967, 3.49, 5.839], [1.839, 7.519, 5.744], [7.968, 9.35, 14.111], [8.409, 1.913, 5.716], [7.998, 6.759, 7.591], [3.024, 1.074, 8.078], [6.07, 5.099, 22.319], [7.182, 3.349, 22.028], [4.711, 10.291, 19.746], [9.903, 10.347, 21.831], [0.202, 5.119, 20.094], [7.512, 1.6, 23.842], [0.476, 3.271, 18.001], [4.703, 1.596, 23.794], [9.902, 3.342, 21.826], [3.406, 10.346, 23.417], [6.164, 10.324, 18.343], [1.934, 10.346, 22.025], [7.183, 10.351, 22.029], [10.107, 5.428, 14.218], [0.818, 1.596, 22.308], [5.516, 5.08, 20.002], [0.82, 8.596, 22.31], [2.262, 8.597, 23.84], [2.261, 1.599, 23.833], [8.658, 3.346, 23.415], [0.82, 5.095, 22.308], [9.908, 3.253, 19.694], [8.058, 6.472, 18.791], [8.605, 1.575, 20.203], [6.071, 8.6, 22.317], [5.438, 4.838, 13.858], [9.886, 7.009, 19.636], [5.787, 3.113, 18.148], [4.654, 10.349, 21.834], [4.443, 6.966, 19.791], [1.573, 5.106, 17.551], [8.657, 10.349, 23.417], [7.514, 5.097, 23.844], [1.915, 1.763, 18.091], [9.956, 1.597, 23.787], [4.704, 5.098, 23.793], [1.932, 6.846, 22.026], [6.068, 1.6, 22.318], [3.154, 5.38, 16.331], [2.974, 6.293, 18.777], [3.406, 6.845, 23.418], [3.404, 3.346, 23.417], [9.934, -0.043, 19.578], [9.901, 6.845, 21.827], [4.704, 8.596, 23.79], [2.443, 1.538, 16.347], [2.261, 5.096, 23.839], [0.555, 5.08, 15.885], [5.869, 1.583, 20.246], [8.66, 6.847, 23.418], [7.514, 8.603, 23.844], [0.667, 1.649, 20.147], [4.477, 3.166, 19.623], [3.383, 8.782, 19.594], [4.653, 6.847, 21.834], [9.956, 5.094, 23.783], [4.653, 3.347, 21.835], [1.933, 3.348, 22.022], [9.956, 8.592, 23.786], [0.64, 7.039, 18.089], [0.621, 8.604, 20.197], [5.891, 8.496, 20.195], [3.516, 1.29, 19.306], [7.123, 8.432, 18.368], [8.12, 5.015, 13.91], [7.182, 6.85, 22.034], [7.344, 1.646, 18.685], [6.795, 4.983, 18.119], [1.037, 10.292, 18.252], [8.704, 8.799, 19.517], [3.031, 8.488, 16.907], [2.875, 3.652, 18.635], [3.224, 0.592, 12.564], [8.856, 0.594, 17.943], [6.619, 7.102, 14.616], [7.612, 8.619, 16.534], [2.797, 3.294, 14.236], [-0.089, 0.33, 15.45], [3.229, 6.168, 12.121], [6.749, 6.842, 11.804], [6.822, 5.045, 16.228], [8.218, 3.617, 18.643], [4.122, 10.237, 14.908], [1.86, 8.582, 18.384], [3.824, 6.885, 16.961], [6.468, 2.993, 12.046]]}, "run_times": ["melt and quench of 2 cells with the learned potential PET-MAD, 64 runs (158 atoms): 2,617 to 5,335 s each on 4 vCPUs (AMD EPYC, Intel Xeon).", "r²SCAN relaxation, 125 runs (158 atoms): 124 to 1,173 s each on 16 vCPUs (AMD EPYC, Intel Xeon).", "HSE06 single point, 4 runs (158 atoms): 615 to 832 s each on 16 vCPUs (Intel Xeon)."]}